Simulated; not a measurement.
{"formula": "Hg2OI", "space_group": "C2/c", "property": "band gap under pressure", "method": {"name": "r²SCAN+rVV10, from cells of slightly less and more volume with the shape and atoms relaxed, at 0 K", "program": "dft", "known_error": "In our tests of r²SCAN on nine mostly stiff crystals without moments, the gap's dE/d ln V was on average 1.0 eV from the measured one and its dE/dP 7 meV per GPa, though a soft crystal's error per GPa can be many times that."}, "notes": ["The slopes leave out spin–orbit coupling, which can change them.", "The remaining notes are on the crystal's structure and ground state.", "The gap in r²SCAN+rVV10 is typically 20 to 30% too narrow, by our tests."], "caution": "Some of these results are doubtful; see the notes after them.", "values": {"gap_slope_with_pressure_meV_per_GPa": -14.7, "gap_slope_with_log_volume_eV": 0.5, "least_direct_gap_slope_with_log_volume_eV": 0.0, "hydrostatic_bulk_modulus_GPa": 34.3}, "structure": {"cell": {"a": 17.798, "b": 6.985, "c": 6.619, "beta": 101.97}, "sites": [["Hg", "8f", 0.0735, 0.161, 0.2772], ["Hg", "8f", 0.2477, 0.0978, 0.7251], ["O", "8f", 0.1966, 0.1453, 0.3359], ["I", "8f", 0.1115, 0.3293, 0.8157]], "relaxed_in": "r²SCAN+rVV10", "starting_structure": "a measured one from the Crystallography Open Database"}, "ground_state": {"method": "r²SCAN+rVV10", "program": "dft", "energy_above_hull_meV_per_atom": 0, "band_gap_eV": 1.12, "band_gap_with_spin_orbit_eV": 1.06, "magnetic_order": "none"}, "notes_on_the_results": {"notes": ["With 2% less and more volume (steps of 0.02 in ln V), and the shape and atoms relaxed, the pressure changes by +0.72 and −0.65 GPa, which is a bulk modulus of 34.3 GPa. Each 1% of volume changes a by −0.06%, b by 0.23% and c by 0.82%, and the angles too.", "The r²SCAN+rVV10 gap changes by −11 meV when squeezed and by +10 meV when stretched, so dE/d ln V is 0.50 eV and dE/dP is −14.7 meV per GPa.", "The least direct gap changes by 0 meV when squeezed and by 0 meV when stretched, so its dE/d ln V is 0.00 eV and its dE/dP is −0.1 meV per GPa.", "A slope of under 1 eV in the volume is within the method's error, so even its sign is unsure.", "The remaining notes are on the crystal's structure and ground state.", "An estimate puts this formula's other structure higher. It rests on a stored DFT result in the DFT code's r²SCAN+D4, shifted by a fit to the scale of the DFT code's r²SCAN+rVV10. Only the shift depends on a structure that a learned potential relaxed."]}, "run_times": {"this_property": ["r²SCAN+rVV10 relaxation in a fixed cell, 9 runs (16 atoms, 120 k-points): from 21 s (2 steps) to 40 s (6 steps) on 16 vCPUs (AMD EPYC), summing to 4.4 min.", "r²SCAN+rVV10 single point with band energies, 3 runs (16 atoms, 24 k-points): from 8 s (bands at 35 k-points) to 12 s (bands at 32 k-points) on 16 vCPUs (AMD EPYC), summing to 30 s.", "Together these used 79 vCPU-minutes."]}}